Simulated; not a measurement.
{"formula": "LiAlGe", "space_group": "F-43m", "property": "self-trapping of a carrier as a small polaron", "of": {"carrier": "electron"}, "method": {"name": "r²SCAN supercell at one k-point, searched from several distortions in PBEsol, with the carrier's self-interaction avoided by taking its energy from an orbital of the distorted, neutral cell and its forces from a run with a twentieth of it", "program": "VASP 6.6.1, with our DFT code for the permittivities", "known_error": "In 34 cases in oxides and halides, of which only three were free holes, it agreed with measurement on whether a carrier traps itself."}, "notes": ["A starting distortion around a single atom was calculated for Al and Li, and for no other element."], "caution": "The crystal's structure or ground state is in some doubt; see the notes after the results.", "structure": {"cell": {"a": 5.968}, "sites": [["Li", "4a", 0, 0, 0], ["Al", "4b", 0.5, 0.5, 0.5], ["Ge", "4c", 0.25, 0.25, 0.25]], "relaxed_in": "r²SCAN", "starting_structure": "a measured one from the Crystallography Open Database"}, "values": {"trapping_energy_eV": 0.0}, "ground_state": {"method": "r²SCAN", "program": "our DFT code", "energy_above_hull_meV_per_atom": 0, "magnetic_order": "none"}, "notes_on_the_results": {"notes": ["The supercell has 48 atoms, and its images lie 10.3 Å apart. In that cell, at one mean-value k-point, away from Γ, VASP relaxed three starting distortions with PBEsol, in which none bound the electron, and then the likeliest of them with r²SCAN. In r²SCAN, at that k-point, the undistorted cell's lowest empty orbital is 50% on Ge, 35% on Al and 15% on Li, counting only what lies within spheres about the atoms, which would miss much of it if it is s-like.", "No self-trapped electron was found. From the likeliest starting structure it spread too far to count as localised in both functionals, even when the forces that it exerts on the atoms were artificially increased. So the trapping energy is given as 0. A large polaron, wider than the cell, isn't ruled out.", "The remaining notes are on the crystal's structure and ground state.", "Learned potentials relaxed some other structures of this formula and put them higher, and DFT didn't calculate them, so one may still be lower.", "In r²SCAN, a gap as narrow as this crystal's is often half the real one, or less."]}, "run_times": {"this_property": ["Our DFT code, r²SCAN single point (3 atoms, 6×6×6 k-mesh): 4 s on 4 vCPUs (AMD EPYC).", "Our DFT code, r²SCAN DFPT Γ-point phonons, permittivity and Born charges with their ground state (3 atoms, 7×7×7 k-mesh, 10×10×10 k-mesh for the density and further k-points of its own for the field's response): 20 s on 4 vCPUs (AMD EPYC)."]}}